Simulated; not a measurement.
{"formula": "AgSO3F", "space_group": "P2_1", "property": "doping limits", "method": {"name": "r²SCAN supercells of the charged native defects, at one k-point, corrected for their size, and set against HSE06's band edges", "program": "VASP 6.6.1, with our DFT code for the band edges and the permittivity, and pydefect 0.10.1 for the correction", "known_error": "Where two crystals' limits differed by 0.75 eV or more, the one with the lower value had reached the higher measured carrier density in 26 of 26 p-type pairs, mostly against three oxides, and 36 of 47 n-type ones, and in wide gaps the limits can be too hopeful by 0.7 eV or more."}, "notes": ["The limits are from vacancies of Ag, S, O and F; the vacancy of a whole SO₃F ion; interstitial Ag, S, O and F; the antisites F on O, F on Ag, F on S, O on Ag, O on S, Ag on F, Ag on O, S on F, S on O and O on F. Of the sites of O, only three were calculated. Net charges are in brackets, with any spin. With its electrons paired, each is taken at its usual charges, or, if it has none, at growing charges of both signs, up to one that is too great for it, and beyond 4 only as far as its ions' full charges lead. Unpaired electrons are tried where one of those states has a level for them. A listed state needn't be the defect's stable one anywhere in the gap, and at a high charge may include carriers that the host traps beside it. No molecular ion was calculated as an interstitial. The supercell has 72 atoms, and its images lie 9.7 Å apart. There, at one mean-value k-point, away from Γ, VASP relaxed 190 defect structures with PBEsol, and then, with r²SCAN, each defect's best at each charge that it held. A relaxation stops, often at its first step in the second functional, once it is predicted to gain under 4 meV more in the first or 8 meV in the second, and that gain is counted. One that runs out of steps may have up to 50 meV left. The size correction (after Kumagai and Oba) uses a static permittivity of 5.6 to 6.3 by axis.", "A limit is the Fermi level at which the first of these native defects costs nothing, and says nothing of whether a dopant dissolves or is shallow. The growth may be as rich in F as the element is at 0 K, and isn't limited by the hot gas.", "The remaining notes are on the crystal's structure and ground state.", "r²SCAN puts Cu's and Ag's filled d levels too high, so such a compound's gap is typically 0.8 to 1.5 eV too narrow, and can close."], "caution": "Some of these results are doubtful; see the notes after them.", "values": {"host_band_gap_eV": 4.39, "p_type_limit_above_valence_band_eV": -0.08, "n_type_limit_below_conduction_band_eV": 2.31, "growth_for_these_limits": "the best for each doping", "are_only_lower_bounds": true}, "structure": {"cell": {"a": 5.402, "b": 8.205, "c": 7.57, "beta": 94.94}, "sites": [["Ag", "2a", 0.2074, 0, 0.1942], ["Ag", "2a", 0.2076, 0.5253, 0.2227], ["S", "2a", 0.2742, 0.2844, 0.6511], ["S", "2a", 0.3231, 0.7619, 0.8228], ["O", "2a", 0.0593, 0.2676, 0.7523], ["O", "2a", 0.2156, 0.6151, 0.8896], ["O", "2a", 0.2201, 0.9144, 0.8791], ["O", "2a", 0.2632, 0.4164, 0.5261], ["O", "2a", 0.4067, 0.2599, 0.1705], ["O", "2a", 0.488, 0.7646, 0.2457], ["F", "2a", 0.2396, 0.7582, 0.6177], ["F", "2a", 0.2587, 0.1233, 0.5315]], "relaxed_in": "r²SCAN", "starting_structure": "a calculated one from the Materials Project"}, "ground_state": {"method": "r²SCAN", "program": "our DFT code", "energy_above_hull_meV_per_atom": 0, "magnetic_order": "none"}, "notes_on_the_results": {"notes": ["Aligned by the mean electrostatic potential, HSE06's valence-band top lies 0.96 eV below r²SCAN's, and its conduction-band bottom 0.57 eV above r²SCAN's, whose gap is 2.86 eV with the supercell's settings. The chemical potentials are bounded by the crystal's competing phases, calculated in our DFT code with r²SCAN at 0 K, and by O₂ at 1000 K and 1 bar, with free energies from CODATA and the NIST-JANAF tables. Any lower form of its own formula is ignored.", "p-type limit: −0.08 eV, counted from the valence-band top into the gap, and so inside the band. Only with the Fermi level there would F on O (+) and the F vacancy (+) cost nothing. In a gap this wide, the error in that edge leaves it open whether p-type doping is hindered. This is in the growth that favours p-type doping most, with chemical potentials, counted from the elements at 0 K, of −0.75 eV for Ag, −1.44 eV for S, −1.10 eV for O and −2.27 eV for F, in equilibrium with O₂ gas at 1000 K and 1 bar and solid SO₂F₂ from the Materials Project.", "In that growth, with the Fermi level at the valence-band top, the formation energies, in the order in which the donors would pin it, are 0.08 eV for F on O (+), 0.08 eV for the F vacancy (+), 0.18 eV for interstitial Ag (+), 0.24 eV for the SO₃F vacancy (+), 1.00 eV for Ag on O (+), 1.21 eV for Ag on F (+, spin 1/2), 2.84 eV for Ag on F (2+), 2.98 eV for S on O (+, spin 1/2), 3.10 eV for S on F (+, spin 1), 5.23 eV for O on Ag (+) and 9.66 eV for F on S (+, spin 1). Where a defect costs more at a greater charge, by these energies it never takes that charge with the Fermi level in the gap. For interstitial S (6+), F on S (3+) and O on S (2+) there is only a rough estimate from PBEsol, by which each would pin the Fermi level later. F on O (+) has 1 S at 1.55 Å, where O had 1 S at 1.45 Å.", "n-type limit: 2.31 eV, counted from the conduction-band bottom into the gap. With the Fermi level there, the Ag vacancy (−) costs nothing. This is in the growth that favours n-type doping most, with chemical potentials, counted from the elements at 0 K, of −0.08 eV for Ag, −0.22 eV for S, −1.69 eV for O and −2.39 eV for F, in equilibrium with solid Ag₂F from the Materials Project, solid Ag₂S from the Materials Project and solid Ag₃SO₄ from our own calculations. The limit depends on how stable solid Ag₃SO₄ really is, for which only a predicted structure was used.", "In that growth, with the Fermi level at the conduction-band bottom, the formation energies, in the order in which the acceptors would pin it, are −2.31 eV for the Ag vacancy (−), −1.89 eV for O on F (−), −3.08 eV for F on Ag (2−), −1.31 eV for interstitial F (−), −1.22 eV for the F vacancy (−), −1.20 eV for S on F (−), −2.28 eV for interstitial O (2−), −0.32 eV for interstitial O (−, spin 1/2), −0.13 eV for S on F (2−, spin 1/2), 0.42 eV for S on O (−, spin 1/2), 1.43 eV for Ag on O (−), 2.07 eV for O on Ag (−), 5.90 eV for O on S (2−) and 7.43 eV for O on S (−, spin 3/2). Where a defect costs more at a greater charge, by these energies it never takes that charge with the Fermi level in the gap. For the S vacancy (6−), a lower form of F on Ag (2−), F on Ag (4−), F on Ag (−), F on S (−), F on S (3−), F on S (5−), F on S (7−), O on Ag (3−), O on Ag (2−), a lower form of O on S (2−), O on S (4−), O on S (6−), O on S (8−), O on S (3−), Ag on F (2−), Ag on F (4−), a lower form of Ag on O (−), Ag on O (3−), Ag on O (2−), S on F (3−), S on O (2−) and S on O (4−) there is only a rough estimate from PBEsol, by which each would pin the Fermi level later. Around the Ag vacancy (−), its 5 nearest O (at first 2.40 to 2.50 Å away) move by up to 0.2 Å outwards, and its nearest F (at first 2.74 Å away) moves about 0.05 Å inwards.", "HSE06 often falls short in a gap this wide. DD-RSH-CAM, a hybrid whose exact exchange follows the crystal's screening in r²SCAN, puts the band edges 7.4 eV apart, by our DFT code and without spin–orbit coupling. In oxides that is often 0.5 eV or more too wide. With its edges in place of HSE06's, the same defects would give a p-type limit of 2.00 eV and an n-type limit of 3.21 eV. That can't be trusted across so large a difference, but the limits from HSE06 are probably too hopeful.", "The F vacancy (2+), the O vacancy (2+), the O vacancy (+), interstitial F (+), F on Ag (2+), F on Ag (+), O on Ag (3+), O on Ag (2+), O on S (4+), Ag on F (4+), Ag on F (3+), Ag on O (3+), Ag on O (2+), S on F (3+), S on F (2+) and S on O (2+) are left out, since each doesn't hold that charge here, and takes electrons from the valence band or from distant atoms. F on S (2+) is left out, since it gave no energy, so a limit may in truth lie deeper in the gap. Whether a defect holds a charge was tested only in PBEsol or r²SCAN, so a state that is left out might be held with the Fermi level between r²SCAN's band edge and HSE06's. The p-type limit lies beyond r²SCAN's own band edge, so such a state could pin the Fermi level sooner. One of the runs for each of F on S (+, spin 1), O on Ag (3−) and O on S (8−) gave no usable energy, so a cheaper form may have been missed. A hole or an electron in a wide orbital that is made of a band's own states is taken to move with that band's edge from r²SCAN to HSE06. The formation energies above include that change, which is 1.93 eV for O on Ag (+), 1.93 eV for Ag on F (2+), 0.96 eV for S on F (+, spin 1), 0.96 eV for S on O (+, spin 1/2) and 0.57 eV for S on F (2−, spin 1/2).", "A self-trapped hole in the perfect crystal, which isn't counted here, costs nothing with the Fermi level 1.04 eV above the valence-band top, so by this method it pins the Fermi level there first."]}, "run_times": {"this_property": ["Our DFT code, r²SCAN single point (24 atoms, 36 k-points): 24 s on 4 vCPUs (Intel Xeon 6975P-C).", "Our DFT code, HSE06 single point with band energies (24 atoms, 36 k-points, bands at 1 k-point): 2.5 min on 16 vCPUs (AMD EPYC).", "Our DFT code, r²SCAN single point with band energies (24 atoms, 60 k-points, bands at 4 k-points): 18 s on 4 vCPUs (AMD EPYC 9R45).", "Our DFT code, r²SCAN DFPT Γ-point phonons, permittivity and Born charges with their ground state (24 atoms, 36 k-points, further k-points of its own for the field's response): 7 s on one H100 GPU.", "pydefect, finite-size charge corrections, 215 runs: 2 to 5 s each on 4 vCPUs, summing to 9.5 min.", "Our DFT code, r²SCAN DFPT permittivity and Born charges with their ground state (24 atoms, 36 k-points, further k-points of its own for the field's response): 67 s on 16 vCPUs (Intel Xeon).", "Our DFT code, RPA@r²SCAN dielectric matrix at one q-point with its ground state (24 atoms, 2 k-points, 1,395 empty bands, 150 eV screening cutoff): 27 s on 16 vCPUs (AMD EPYC).", "Our DFT code, DD-RSH-CAM single point (24 atoms, 36 k-points): 2.6 min on 16 vCPUs (Intel Xeon).", "Our DFT code, DD-RSH-CAM's screened stand-in single point with band energies (24 atoms, 36 k-points, bands at 1 k-point): 4.6 min on 16 vCPUs (Intel Xeon).", "Its runs, timed or not, include those on the perfect crystal, and any on an element, but not those behind its hull of competing phases."]}}